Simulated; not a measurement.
{"formula": "MgBi2", "space_group": "Cmcm", "property": "relaxed structure and formation energy", "method": {"name": "r²SCAN+rVV10", "program": "our DFT code", "known_error": "On layered crystals in our tests, it missed measured formation enthalpies by 0.08 eV per atom and volumes by 1.9% on average. Its competing phases and elements may have used any of our builds. Put on one zero, their energies agreed within 0.13 meV per atom in nine of ten, but about one magnetic run in fifty ended in another state."}, "notes": ["The values with spin–orbit coupling rest on a further run, with no atom moved. All the others leave it out. In our tests on six compounds, our DFT code and VASP differed by 0.01 eV per atom on average in the coupling's effect on the formation energy.", "The hull is built from a list of measured and predicted phases of these elements, in the same method. Most of those were relaxed by a learned potential and then loosely by DFT, which in a few left the potential's cell as it was.", "Without spin–orbit coupling, which lowers free atoms of Tl, Pb, Bi and Po, the cohesive energy is too high.", "The states at the Fermi level are averaged over about 0.1 eV.", "A label such as Bi1 counts that element's sites, in the structure's order.", "The formation energy is relative to hcp Mg and rhombohedral Bi.", "The relaxed crystal is itself among the listed phases, one from the Materials Project."], "structure": {"cell": {"a": 3.447, "b": 17.556, "c": 5.54}, "sites": [["Mg", "4c", 0, 0.0612, 0.25], ["Bi", "4c", 0, 0.4143, 0.25], ["Bi", "4c", 0, 0.7078, 0.25]], "relaxed_in": "r²SCAN+rVV10", "before_relaxation": {"source": "a calculated one from the Alexandria database", "space_group": "Cmcm", "cell": {"a": 3.331, "b": 17.911, "c": 5.879}, "sites": [["Mg", "4c", 0, 0.0561, 0.25], ["Bi", "4c", 0, 0.4066, 0.25], ["Bi", "4c", 0, 0.704, 0.25]]}}, "values": {"formation_energy_eV_per_atom": -0.035, "energy_above_hull_meV_per_atom": 137, "cohesive_energy_eV_per_atom": 2.34, "band_gap_eV": 0.0, "states_at_fermi_level_per_eV_per_atom": 0.46, "unenhanced_sommerfeld_coefficient_mJ_per_K2_per_mol_of_atoms": 1.08, "density_g_per_cm3": 8.76, "volume_Å3_per_atom": 27.94, "magnetic_order": "none", "formation_energy_with_spin_orbit_eV_per_atom": -0.024, "band_gap_with_spin_orbit_eV": 0.0, "states_at_fermi_level_with_spin_orbit_per_eV_per_atom": 0.44, "dimensions_of_bonding": 2, "is_polar": false, "nearest_neighbours_Å": {"Mg–Bi": 3.1}, "neighbours": {"Mg": "8 Bi (4 at 3.10 and 4 at 3.29 Å) and 4 Mg (2 at 3.45 and 2 at 3.50 Å)", "Bi1": "6 Mg (2 at 3.10 and 4 at 3.29 Å) and 4 Bi (2 at 3.45 and 2 at 3.50 Å)", "Bi2": "2 Mg at 3.10 Å (68° apart) and 8 Bi (2 at 3.45, 2 at 3.50 and 4 at 3.58 Å)"}, "lowest_mixture_of_other_formulas": [{"formula": "Mg3Bi2", "space_group": "P-3m1", "share_of_atoms": 0.556, "formation_energy_eV_per_atom": -0.31, "structure_is_from": "the Materials Project"}, {"formula": "Bi", "share_of_atoms": 0.444}], "energy_above_that_mixture_meV_per_atom": 137}, "notes_on_the_results": {"notes": ["DFT reaches this structure both by itself and after a learned potential has taken the relaxation's first steps. No distortion of lower symmetry was looked for, except any that an order of spins or orbitals brings, so the crystal may be unstable against one.", "The strongest bonds, judged by their lengths, form layers, and the shortest contact between those is Bi–Bi at 3.58 Å.", "Another structure of this formula, one from the Materials Project in space group C2/m, lies 26 meV per atom below the crystal. That structure has a formation energy of −0.062 eV per atom and 29.0 Å³ per atom, and is listed with 6 atoms in its primitive cell. On its own mesh of k-points, that structure's gap is zero in r²SCAN+rVV10.", "No moments survive from a start with parallel spins."]}, "run_times": {"relaxation_and_ground_state": ["The learned potential PET-MAD, first guess at the structure, which DFT may not use (6 atoms): 14 s on 4 vCPUs (AMD EPYC).", "Our DFT code, r²SCAN+rVV10 single point, 4 runs (6 atoms): from 8 s (240 k-points, light settings) to 13 s (240 k-points, spin-polarised, light settings) on 4 vCPUs (AMD EPYC), summing to 39 s.", "Our DFT code, r²SCAN+rVV10 relaxation, 2 runs (6 atoms, 8 steps): 12 s (288 k-points) and 19 s (560 k-points) on 16 vCPUs (AMD EPYC).", "Our DFT code, r²SCAN+rVV10 relaxation, 2 runs (6 atoms, 135 k-points): 11 s (6 steps) and 14 s (7 steps) on 4 vCPUs (AMD EPYC).", "Our DFT code, r²SCAN+rVV10 single point with band energies (6 atoms, 288 k-points, bands at 236 k-points): 8 s on 16 vCPUs (AMD EPYC).", "Our DFT code, r²SCAN+rVV10 single point with density of states (6 atoms, 120 k-points, 960-point k-mesh for the density of states): 8 s on 16 vCPUs (AMD EPYC).", "Our DFT code, r²SCAN+rVV10+SOC single point with density of states (6 atoms, 120 k-points, 960-point k-mesh for the density of states): 16 s on 16 vCPUs (AMD EPYC).", "Together these used 22 vCPU-minutes."]}}